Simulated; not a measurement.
{"property": "adsorption energy", "adsorbate": "N2H4", "adsorbate_name": "hydrazine", "adsorbate_formula": "H4N2", "surface": "bare C54-TiSi₂(001)", "series": ["Adsorption of N2H4 on bare silicides and aluminides, changing the compound"], "definition": "The energy of the slab with one adsorbate, less those of the relaxed clean slab and the free adsorbate, so that a negative one means binding. It has no zero-point, thermal or spin–orbit term.", "method": "Plane-wave PAW DFT, with a dipole correction and Gaussian smearing of 0.2 eV, extrapolated to none. r²SCAN+rVV10 relaxed the slabs at a cutoff of 570 eV with a shifted 2×2 mesh, and their energies are single points with a Γ-centred 3×3 mesh. rev-vdW-DF2, vdW-DF2, optB88-vdW and RPBE each relaxed the lowest structure and its references again, with no search of its own (so a looser form may be lower in it) and with the slab scaled to its own lattice, at 510 eV (570 for vdW-DF2 and optB88-vdW). The free adsorbate is in a box, at Γ with 0.01 eV of smearing. The DFT code's cutoffs are the middle of a smooth edge, and its single points have its search for lower electronic states. The slab's runs have no spin.", "slab": "The slab was cut from the bulk crystal, with 4 atomic layers. The lowest 2 are held at the bulk's places. Its cell has 32 Ti and 64 Si, and one adsorbate on one side, which is 0.64 per nm².", "search": "The learned potential PET-MAD with D3 and another learned potential proposed poses from 208 starts and 48 further moves. DFT took a few steps in 10 trials, and went on to relax 5. The search was for the whole molecule, and didn't look for its reactions, whose products may lie much lower. Starts were put in contact, so a barrier may lie between the gas and a structure here.", "known_errors": "This sort of face wasn't checked against measurements. On others r²SCAN+rVV10 mostly bound small adsorbates too strongly, with mean errors of 23% for atoms, radicals and CO on bare metals, 31% for other molecules there and 41% on bare conducting compounds. Against the RPA on its own structures, on Cu, Ru, Mo and TiN, r²SCAN+rVV10 bound molecules more strongly by 0.42 eV on average (44%, in 38 cases), and atoms and radicals by 0.45 eV (12%, in 17). rev-vdW-DF2 did so by 21% and 13%. In 70 random cases, two searches that were at least as thorough as this one differed by over 0.05 eV in five (by up to 1.2 eV, or about 50%), and in a sixth only one of them found a minimum with the molecule whole. So a lower structure is missed in a few per cent or more. In 25 cases, 1.3 to 2 times the area moved the energy by 0.02 eV on average (1%), and 0.19 at most. On ten metallic faces two more held layers moved CO's and O's energies by 0.06 eV on average (2%), and by 0.13 at most.", "notes": ["This four-layer slab takes a slight (2×1) distortion, which is calculated and not a measured one.", "The energies here count from a higher, metastable form."], "adsorption_energy_eV": {"r²SCAN+rVV10": -1.49, "rev-vdW-DF2": -1.39, "vdW-DF2": null, "optB88-vdW": null, "RPBE": -0.84}, "why_null": {"vdW-DF2": "The slab doesn't keep its form in that functional, where atoms of the clean one moved by up to 1.1 Å.", "optB88-vdW": "The slab doesn't keep its form in that functional, where atoms of the clean one moved by up to 1.2 Å."}, "agreement": "The 3 functionals agree on the sign. They span 0.65 eV, or 44% of r²SCAN+rVV10's value.", "log10_of_the_desorption_rate_per_s": {"about": "Only an estimate, which takes the binding energy for the barrier. Its prefactor of 1e15 per second is assumed, and could be off by two or three powers of ten. Each 0.1 eV of error in the energy is about another, and r²SCAN+rVV10 mostly binds too strongly, so the true rate is probably higher, and may lie outside the range. A reaction may come first.", "150 °C": {"r²SCAN+rVV10": -3, "range_over_the_functionals": [-3, 5]}, "300 °C": {"r²SCAN+rVV10": 2, "range_over_the_functionals": [2, 8]}}, "in_r²SCAN+rVV10": {"geometry": {"about": "A bond here is a distance within 0.4 Å of the sum of two covalent radii, or 0.3 Å with H.", "binding": "1 of its N is bonded to 1 Ti of the surface.", "bonds_to_the_surface": {"adsorbate N (which had bonds to 2 H and 1 N) to surface Ti": {"ang": [2.22], "bond_index_ICOBI": [0.38]}}, "height_of_its_lowest_N_over_the_outermost_Si_and_Ti_ang": 2.31, "its_most_changed_bonds_free_and_adsorbed_ang": {"N–N": [[1.434, 1.469]], "N–H": [[1.011, 1.021], [1.011, 1.018], [1.015, 1.021], [1.015, 1.018]]}, "angles_free_and_adsorbed_deg": {"at its bonded N": [[107.2, 107.5, 111.8], [104.5, 105.8, 105.8]]}, "largest_move_in_the_slab_but_for_H_ang": {"Ti": 0.12}, "shortest_distance_to_its_periodic_images_ang": 9.76}, "parts_of_the_energy_eV": {"straining_the_slab": 0.06, "straining_the_adsorbate": 0.12, "joining_the_two_in_those_shapes": -1.67}, "rVV10's_term_within_the_whole_eV": -0.2, "bader_charges_e": {"net_on_the_adsorbate's_atoms": 0.02, "at_its_closest_bonds_before_and_after": {"adsorbate N (which had bonds to 2 H and 1 N)": [-0.69, -0.82], "surface Ti": [1.23, 1.35]}}, "dipole_of_the_free_adsorbate_debye": 1.91, "work_function_clean_and_covered_eV": [3.84, 3.66], "d_band_centre_of_the_clean_site_from_the_fermi_level_eV": {"Ti": 0.96}, "vibrations": {"about": "Harmonic and unscaled. The slab is fixed but for atoms bonded to the adsorbate (unless 6.5 or more times as heavy as their partner), so some modes are partly the slab's. The zero-point change is with all of it fixed. The adsorbed list has only modes with over 12% of their kinetic energy on the adsorbate. Modes against the surface are rough, and those under 100 cm⁻¹ aren't listed.", "free_per_cm": [3555, 3549, 3451, 3439, 1686, 1671, 1332, 1302, 1119, 990, 799, 427], "adsorbed_per_cm": [3502, 3454, 3433, 3380, 1661, 1605, 1468, 1234, 1123, 1095, 932, 473, 393, 238, 222, 202, 168, 152, 103], "change_of_zero_point_energy_on_adsorption_eV": 0.06}, "other_relaxed_structures": [{"binding": "2 of its N are each bonded to 1 Ti of the surface.", "closest_bonds": ["adsorbate N (which had bonds to 2 H and 1 N) to surface Ti, 2.25 Å", "adsorbate N (which had bonds to 2 H and 1 N) to surface Ti, 2.25 Å"], "energy_from_the_same_zero_eV": -1.23}], "structure": {"about": "In Å, from the slab's nearest atom, with z along the outward normal.", "cell_ang": [[12.547, 0.0, 0.0], [-1.763, 12.492, 0.0], [0.0, 0.0, 23.0]], "adsorbate": ["N -1.11 -0.53 3.00", "N -0.02 0.07 2.22", "H -1.96 -0.08 2.64", "H -1.19 -1.49 2.64", "H 0.03 1.04 2.52", "H 0.83 -0.35 2.57"], "nearest_atoms_of_the_slab": ["Ti 0.00 0.00 0.00", "Si -1.70 -2.38 -0.13", "Si -2.73 0.69 -0.13", "Si -0.88 2.71 -0.02", "Si 2.80 -0.44 -0.06", "Si 1.91 1.94 -0.05", "Si 0.83 -2.47 -0.12", "Ti -4.35 -1.66 -0.12", "Ti -0.77 -4.79 -0.12", "Si -5.24 0.77 -0.11"]}}, "as_the_other_functionals_relaxed_it": {"rev-vdW-DF2": {"lattice_longer_by_percent": 0.6, "bond_from_its_N_to_Ti_ang": 2.23}, "RPBE": {"lattice_longer_by_percent": 1.3, "bond_from_its_N_to_Ti_ang": 2.28}}, "orbital_levels_from_the_vacuum_eV": {"about": "An empty level within 1.2 eV of the vacuum is left out.", "r²SCAN+rVV10": {"free_adsorbate": {"highest_filled": -6.03}}}, "runs_below": "They are those on the slab with its adsorbate, and any that ran out of memory. The references' had like inputs, and are left out with their warnings. The first steps were stopped after six on purpose, which the DFT code can call a failure.", "run_times": ["relaxations with a learned potential, and not DFT (102 atoms): 29 s on one shared H100.", "search for poses with the learned potential PET-MAD-S 1.6.0 and D3 (102 atoms): 1,214 s on 16 vCPUs (AMD EPYC).", "r²SCAN+rVV10 first steps from several poses in the DFT code, 3 runs (102 atoms): 451 to 1,224 s each on 8 vCPUs (AMD EPYC).", "r²SCAN+rVV10 relaxation, 4 runs (102 atoms): 90 to 444 s each on 8 vCPUs (AMD EPYC).", "r²SCAN+rVV10 forces at displaced structures, for vibrations, in the DFT code (102 atoms): 3,295 s on 8 vCPUs (AMD EPYC).", "run in the DFT code that needed more memory, 2 runs: 457 to 601 s each on 8 vCPUs (AMD EPYC).", "r²SCAN+rVV10 single point (102 atoms): 395 s on 16 vCPUs (AMD EPYC).", "r²SCAN+rVV10 single point, 4 runs (102 atoms): 431 to 602 s each on 8 vCPUs (AMD EPYC).", "rev-vdW-DF2 relaxation (102 atoms): 478 s on 8 vCPUs (AMD EPYC).", "rev-vdW-DF2 single point (102 atoms): 121 s on 8 vCPUs (AMD EPYC).", "vdW-DF2 relaxation (102 atoms): 428 s on 8 vCPUs (AMD EPYC).", "vdW-DF2 single point (102 atoms): 152 s on 8 vCPUs (AMD EPYC).", "optB88-vdW relaxation (102 atoms): 800 s on 8 vCPUs (AMD EPYC).", "optB88-vdW single point (102 atoms): 146 s on 8 vCPUs (AMD EPYC).", "RPBE relaxation (102 atoms): 164 s on 8 vCPUs (AMD EPYC).", "RPBE single point (102 atoms): 84 s on 8 vCPUs (AMD EPYC)."]}